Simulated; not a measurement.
{"formula": "ScRhSi2", "space_group": "Pnma", "property": "phonon spectrum", "method": {"name": "harmonic phonons by finite displacements in r²SCAN", "program": "The DFT code for the forces and phonopy 4.13 for the interpolation, with our own scripts for the force constants and sums", "known_error": "In our tests on crystals that r²SCAN makes metals without moments, the entropy at 298 K was typically 2% from the measured one and at worst 13% too low (13 crystals), the highest optical frequency at Γ, without any longitudinal shift, typically 4% and at worst 14% (14), and the zone's boundary wasn't tested."}, "notes": ["The force constants are from frozen waves at 12 distinct wavevectors, on a superlattice that is at least 12 Å across.", "The electrons are smeared by 0.15 eV, which weakens any anomaly that comes from the Fermi surface.", "The sums over the modes are given whether or not the crystal survives to each temperature, and leave out anharmonicity, thermal expansion and the electrons' part.", "The k-points can move a metal's low modes far: in our tests a denser mesh raised one by half in one metal, and made a large imaginary one real in another.", "An instability that the Fermi surface causes between the calculated wavevectors could be missed, as could a weak one to a uniform strain.", "The Debye temperature is that of a Debye spectrum with the same mean frequency, and can lie far from the usual one, which rests on the sound waves.", "The dispersion's lines are in the reciprocal axes of the conventional cell, and run from Γ up to the wave that doubles the primitive cell. A point with * is interpolated, which is least sure for the lowest branches, and can make a real mode imaginary.", "Wavevectors q are in the reciprocal axes of the conventional cell."], "structure": {"cell": {"a": 6.308, "b": 4.025, "c": 9.52}, "sites": [["Sc", "4c", 0.239, 0.25, 0.3179], ["Rh", "4c", 0.0838, 0.25, 0.5991], ["Si", "4c", 0.2324, 0.25, 0.0284], ["Si", "4c", 0.4556, 0.25, 0.6579]], "relaxed_in": "r²SCAN", "starting_structure": "a measured one from the Crystallography Open Database"}, "values": {"has_imaginary_modes": false, "highest_frequency_cm-1": 433, "optical_frequencies_at_gamma_cm-1": [100, 118, 123, 141, 143, 150, 152, 154, 158, 166, 170, 185, 191, 205, 207, 209, 213, 214, 214, 230, 238, 249, 250, 257, 258, 276, 280, 285, 290, 295, 300, 300, 329, 338, 341, 347, 347, 353, 357, 360, 385, 394, 397, 419, 419], "frequencies_at_zone_boundary_cm-1": {"q = (0, 0, 1/2)": [68, 68, 68, 68, 119, 119, 145, 145, 150, 150, 155, 155, 157, 157, 194, 194, 209, 209, 211, 211, 214, 214, 230, 230, 240, 240, 254, 254, 281, 281, 292, 292, 295, 295, 315, 315, 341, 341, 344, 344, 357, 357, 376, 376, 393, 393, 420, 420], "q = (1/2, 0, 0)": [78, 78, 97, 97, 135, 135, 143, 143, 152, 152, 162, 162, 177, 177, 177, 177, 185, 185, 199, 199, 208, 208, 243, 243, 262, 262, 269, 269, 278, 278, 283, 283, 293, 293, 318, 318, 341, 341, 347, 347, 355, 355, 368, 368, 396, 396, 417, 417], "q = (1/2, 0, 1/2)": [81, 81, 116, 116, 130, 130, 138, 138, 160, 160, 166, 166, 171, 171, 176, 176, 187, 187, 192, 192, 214, 214, 221, 221, 272, 272, 272, 272, 279, 279, 280, 280, 300, 300, 310, 310, 345, 345, 351, 351, 352, 352, 368, 368, 397, 397, 415, 415], "q = (0, 1/2, 1/2)": [137, 137, 139, 139, 155, 155, 155, 155, 166, 166, 176, 176, 178, 178, 178, 178, 187, 187, 187, 187, 219, 219, 230, 230, 254, 254, 256, 256, 275, 275, 310, 310, 316, 316, 326, 326, 333, 333, 343, 343, 384, 384, 407, 407, 410, 410, 428, 428], "q = (0, 1/2, 0)": [138, 138, 139, 139, 149, 149, 161, 161, 163, 163, 168, 168, 178, 178, 179, 179, 186, 186, 190, 190, 225, 225, 231, 231, 249, 249, 263, 263, 277, 277, 298, 298, 321, 321, 325, 325, 338, 338, 340, 340, 393, 393, 400, 400, 405, 405, 431, 431], "q = (1/2, 1/2, 0)": [138, 138, 138, 138, 155, 155, 155, 155, 163, 163, 163, 163, 176, 176, 176, 176, 192, 192, 192, 192, 228, 228, 228, 228, 256, 256, 256, 256, 291, 291, 291, 291, 317, 317, 317, 317, 339, 339, 339, 339, 389, 389, 389, 389, 426, 426, 426, 426], "q = (1/2, 1/2, 1/2)": [141, 141, 141, 141, 153, 153, 153, 153, 161, 161, 161, 161, 180, 180, 180, 180, 195, 195, 195, 195, 221, 221, 221, 221, 258, 258, 258, 258, 290, 290, 290, 290, 318, 318, 318, 318, 338, 338, 338, 338, 390, 390, 390, 390, 426, 426, 426, 426]}, "dispersion_cm-1": {"(ζ, 0, 0)": {"ζ = 0": [0, 0, 0, 100, 118, 123, 141, 143, 150, 152, 154, 158, 166, 170, 185, 191, 205, 207, 209, 213, 213, 214, 230, 238, 249, 250, 257, 258, 276, 280, 285, 290, 295, 300, 300, 329, 338, 341, 347, 347, 353, 357, 360, 385, 394, 397, 419, 419], "ζ = 1/4*": [44, 52, 89, 96, 126, 129, 134, 141, 145, 149, 162, 163, 169, 173, 188, 192, 194, 198, 199, 199, 206, 215, 239, 249, 250, 257, 261, 265, 273, 281, 283, 292, 292, 295, 306, 328, 341, 342, 342, 350, 351, 359, 360, 380, 394, 397, 418, 418], "ζ = 1/2": [78, 78, 97, 97, 135, 135, 143, 143, 152, 152, 162, 162, 177, 177, 177, 177, 185, 185, 199, 199, 208, 208, 243, 243, 262, 262, 269, 269, 278, 278, 283, 283, 293, 293, 318, 318, 341, 341, 347, 347, 355, 355, 368, 368, 396, 396, 417, 417]}, "(0, ζ, 0)": {"ζ = 0": [0, 0, 0, 100, 118, 123, 141, 143, 150, 152, 154, 158, 166, 170, 185, 191, 205, 207, 209, 213, 213, 214, 230, 238, 249, 250, 257, 258, 276, 280, 285, 290, 295, 300, 300, 329, 338, 341, 347, 347, 353, 357, 360, 385, 394, 397, 419, 419], "ζ = 1/4": [83, 83, 123, 128, 136, 137, 150, 155, 155, 156, 157, 166, 179, 185, 188, 189, 189, 196, 196, 199, 212, 212, 226, 236, 254, 258, 266, 272, 275, 282, 289, 298, 305, 305, 306, 322, 325, 339, 344, 356, 376, 383, 385, 393, 400, 410, 414, 428], "ζ = 1/2": [138, 138, 139, 139, 149, 149, 161, 161, 163, 163, 168, 168, 178, 178, 179, 179, 186, 186, 190, 190, 225, 225, 231, 231, 249, 249, 263, 263, 277, 277, 298, 298, 321, 321, 325, 325, 338, 338, 340, 340, 393, 393, 400, 400, 405, 405, 431, 431]}, "(0, 0, ζ)": {"ζ = 0": [0, 0, 0, 100, 118, 123, 141, 143, 150, 152, 154, 158, 166, 170, 185, 191, 205, 207, 209, 213, 213, 214, 230, 238, 249, 250, 257, 258, 276, 280, 285, 290, 295, 300, 300, 329, 338, 341, 347, 347, 353, 357, 360, 385, 394, 397, 419, 419], "ζ = 1/4*": [35, 36, 64, 91, 97, 140, 143, 144, 149, 151, 153, 158, 159, 165, 188, 193, 205, 209, 211, 212, 213, 217, 226, 233, 244, 247, 255, 256, 278, 282, 287, 291, 295, 298, 307, 324, 338, 341, 345, 346, 354, 360, 364, 385, 392, 396, 419, 419], "ζ = 1/2": [68, 68, 68, 68, 119, 119, 145, 145, 150, 150, 155, 155, 157, 157, 194, 194, 209, 209, 211, 211, 214, 214, 230, 230, 240, 240, 254, 254, 281, 281, 292, 292, 295, 295, 315, 315, 341, 341, 344, 344, 357, 357, 376, 376, 393, 393, 420, 420]}}, "density_of_states": {"bin_width_cm-1": 25, "percent_of_modes": [0, 0, 1, 2, 3, 9, 12, 13, 6, 4, 9, 9, 7, 7, 4, 6, 6, 2]}, "mean_frequency_cm-1": 250, "mean_frequency_by_element_cm-1": {"Sc": 221, "Rh": 171, "Si": 305}, "debye_temperature_of_the_mean_frequency_K": 480, "widest_gap_cm-1": 0, "zero_point_energy_meV_per_atom": 46.6, "vibrational_free_energy_meV_per_atom": {"50 K": 46, "100 K": 45, "200 K": 34, "298 K": 14, "600 K": -89, "1000 K": -283}, "vibrational_entropy_J_per_K_mol_atoms": {"50 K": 0.9, "100 K": 5.3, "200 K": 15.6, "298 K": 23.8, "600 K": 40.0, "1000 K": 52.5}, "isochoric_heat_capacity_J_per_K_mol_atoms": {"50 K": 2.9, "100 K": 10.4, "200 K": 18.9, "298 K": 21.9, "600 K": 24.1, "1000 K": 24.6}, "isochoric_specific_heat_at_298_K_J_per_g_K": 0.429, "mean_on_site_force_constant_N_per_m": {"Sc": 142, "Rh": 200, "Si": 165}, "rms_displacement_along_one_axis_at_298_K_Å": {"Sc": 0.07, "Rh": 0.06, "Si": 0.069}, "rms_displacement_along_one_axis_at_0_K_Å": {"Sc": 0.043, "Rh": 0.033, "Si": 0.047}, "rms_displacement_by_axis_at_298_K_Å": {"Sc": {"a": 0.075, "b": 0.071, "c": 0.064}, "Rh": {"a": 0.058, "b": 0.062, "c": 0.059}, "Si": {"a": 0.07, "b": 0.071, "c": 0.068}}}, "ground_state": {"method": "r²SCAN", "program": "dft", "energy_above_hull_meV_per_atom": 0, "magnetic_order": "none"}, "notes_on_the_results": {"notes": ["The zone's boundary is listed only where a wave doubles the cell. The softest mode there has 51% of its kinetic energy on Rh, 27% on Si and 23% on Sc, and moves the atoms mostly along a.", "The spectrum has no gap wider than 6 cm⁻¹."]}, "run_times": {"this_property": ["r²SCAN single point, 91 runs: from 20 s (16 atoms, 384 k-points) to 3.8 min (64 atoms, 96 k-points) on 16 vCPUs, summing to 2.8 h.", "phonopy, phonon spectrum and thermal properties from given force constants (16 atoms): 1 s on 4 vCPUs (AMD EPYC).", "phonopy, phonon density of states from given force constants (16 atoms): 1 s on 4 vCPUs (AMD EPYC).", "phonopy, phonon dispersion from given force constants (16 atoms): 1 s on 4 vCPUs (AMD EPYC).", "Together these used 45 vCPU-hours."]}}